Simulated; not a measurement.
{"formula": "Ga3AlP4", "space_group": "P-43m", "property": "a dopant's or impurity's charge states, levels and formation energy", "of": {"defect": "interstitial Si"}, "series": ["Guests between the atoms in Ga3AlP4 (P-43m)", "Si between the atoms in different crystals"], "results": {"r²SCAN": {"method": {"name": "r²SCAN supercell at one k-point, searched from several starting structures in PBEsol, corrected for its size, and set against HSE06's band edges, with the energies of the states that are stable or nearly so from a larger supercell of 96 atoms", "program": "VASP 6.6.1 for the supercells and the alignment of the band edges, and our DFT code for the host's permittivities, gap in HSE06 and competing phases, with our own scripts for the search, the relaxations and the size correction", "known_error": "As it's run here, against 10 measured levels of interstitials (all in Si or Ge), this method was 0.08 eV off on average, or 7% of the gap (18% at worst), where guessing mid-gap is 27% off. Any that it didn't find in the gap (2) count as at its edge. That passed our mark. The tests of the method as it's run here weren't blind: the calculation, and our rules for which values count, were refined after results on those cases had been seen, though nothing was fitted to them. Formation energies were checked only for 8 interstitial 3d metals in Si, and were 0.43 eV (16%) from measured ones on average, and mostly too low.", "formation_energies": "They are VASP's, all shifted by under 0.01 eV, which is our DFT code's difference from it on single points at a charge of 0, each with its own elements. That is because VASP's PAW files here are lighter."}, "values": {"host_band_gap_in_HSE06_eV": 2.29, "stable_charges": [4, 2, 0, -2], "further_charges_may_be_stable": true, "transition_levels": [{"charges": "+4/+2", "above_valence_band_eV": 0.47, "below_conduction_band_eV": 1.81}, {"charges": "+2/0", "above_valence_band_eV": 1.1, "below_conduction_band_eV": 1.19}, {"charges": "0/-2", "above_valence_band_eV": 1.98, "below_conduction_band_eV": 0.31}], "formation_energy_with_fermi_level_at_valence_band_top_eV": {"+4": 1.37, "+3": 1.95, "+2": 2.32, "+1": 3.74, "0": 4.52, "-1": 6.52, "-2": 8.49}, "formation_energy_with_fermi_level_in_mid_gap_eV": 4.52, "growth_for_these_energies": {"favours_the_defect": "most", "chemical_potentials_from_elements_at_0_K_eV": {"Si": 0.0}, "in_equilibrium_with": ["elemental Si"]}}, "bader_charges": {"method": "Bader's partition of r²SCAN's density in our DFT code, on VASP's structures and spins, in units of e. They are usually much smaller than formal charges.", "by_the_cell's_charge": {"+4": {"guest": 2.01, "nearest_neighbours": [{"element": "P", "count": 4, "mean_charge": -1.25, "in_the_perfect_crystal": -1.24}]}, "+2": {"guest": 0.82, "nearest_neighbours": [{"element": "Ga", "count": 3, "mean_charge": 0.92, "in_the_perfect_crystal": 0.92}, {"element": "Al", "count": 2, "mean_charge": 2.2, "in_the_perfect_crystal": 2.21}, {"element": "P", "count": 4, "mean_charge": -1.23, "in_the_perfect_crystal": -1.24}]}, "0": {"guest": -0.28, "nearest_neighbours": [{"element": "Ga", "count": 2, "mean_charge": 0.72, "in_the_perfect_crystal": 0.92}, {"element": "Al", "count": 1, "mean_charge": 2.17, "in_the_perfect_crystal": 2.21}, {"element": "P", "count": 1, "mean_charge": -0.92, "in_the_perfect_crystal": -1.24}]}, "−2": {"guest": -0.71, "nearest_neighbours": [{"element": "Ga", "count": 3, "mean_charge": 0.63, "in_the_perfect_crystal": 0.92}, {"element": "Al", "count": 1, "mean_charge": 2.13, "in_the_perfect_crystal": 2.21}, {"element": "P", "count": 1, "mean_charge": -0.96, "in_the_perfect_crystal": -1.24}]}}}, "second_code": {"method": "Our DFT code repeated the stable states in r²SCAN as single points on VASP's structures and spins, with its own PAW files and its own energies of the elements. It then searched each for a lower electronic state, with the spin free and the atoms held. The structures, the band edges, any change in a larger supercell and any hydrogen-like estimate are taken from the first calculation, so those aren't checked.", "levels_above_valence_band": {"(+4/+2)": {"VASP_eV": 0.47, "dft_eV": 0.48, "difference_as_percent_of_the_gap": 0.2}, "(+2/0)": {"VASP_eV": 1.1, "dft_eV": 1.12, "difference_as_percent_of_the_gap": 0.7}, "(0/−2)": {"VASP_eV": 1.98, "dft_eV": 1.97, "difference_as_percent_of_the_gap": -0.4}}, "formation_energy_from_the_elements_in_mid_gap": {"VASP_eV": 4.52, "dft_eV": 4.52, "difference_as_percent": 0.1}, "search_by_charge": {"+4": "It found no state more than 0.05 eV lower.", "+2": "It found no state more than 0.05 eV lower.", "0": "It found no state more than 0.05 eV lower.", "−2": "It found no state more than 0.05 eV lower."}}, "g0w0": {"method": "Our DFT code ran G₀W₀ from r²SCAN, without spin–orbit coupling, on the host's own cell, with a k-mesh of 3×3×3, and on the defect's closed shells, with the supercell's 48 sites and one k-point. A closed shell's quasiparticle gives the level with the atoms held, and our own code corrects that for the cell's size, taking its charge as a point. VASP's energy of the relaxation that follows is added where an electron leaves, and subtracted where one arrives. A level that takes several electrons at once is the mean of its steps. These levels weren't converged in the cell's size or checked against measurements, and a d or f level can depend strongly on the functional from which G₀W₀ starts.", "host's_gap_eV": 2.5, "levels": {"(+4/+2)": {"r²SCAN's_level_as_percent_of_HSE06's_gap": 21, "G₀W₀'s_level_above_its_valence_band_eV": 0.5, "as_percent_of_its_gap": 20, "steps": [{"from_charge": 4, "to_charge": 3, "G₀W₀'s_level_with_the_atoms_held_eV": 0.6, "r²SCAN's_relaxation_energy_eV": 0.03, "change_in_a_larger_supercell_eV": 0.05}, {"from_charge": 2, "to_charge": 3, "G₀W₀'s_level_with_the_atoms_held_eV": -0.23, "r²SCAN's_relaxation_energy_eV": 0.67, "change_in_a_larger_supercell_eV": -0.05, "doubt": "The guest has a host atom's site at a charge of +3 but not at +2, so this relaxation energy includes that rearrangement."}]}, "(+2/0)": {"r²SCAN's_level_as_percent_of_HSE06's_gap": 48, "G₀W₀'s_level_above_its_valence_band_eV": 1.17, "as_percent_of_its_gap": 47, "steps": [{"from_charge": 2, "to_charge": 1, "G₀W₀'s_level_with_the_atoms_held_eV": 1.77, "r²SCAN's_relaxation_energy_eV": 0.22, "change_in_a_larger_supercell_eV": -0.02}, {"from_charge": 0, "to_charge": 1, "G₀W₀'s_level_with_the_atoms_held_eV": 0.17, "r²SCAN's_relaxation_energy_eV": 0.54, "change_in_a_larger_supercell_eV": 0.1, "doubt": "The guest has a host atom's site at a charge of 0 but not at +1, so this relaxation energy includes that rearrangement."}]}}}}, "HSE06": {"method": {"name": "HSE06 supercell at one k-point, with the atoms relaxed from where r²SCAN left them after a search in PBEsol, and also from where the other hybrid did, and corrected for its size, with r²SCAN's changes of energy in a larger supercell of 96 atoms", "program": "Our DFT code, after the semilocal runs in VASP 6.6.1, with our own scripts for the search, the relaxations and the size correction", "known_error": "As it's run here, against 9 measured levels of interstitials (all in Si or Ge), this method was 0.13 eV off on average, or 12% of the gap (28% at worst), where guessing mid-gap is 26% off. Any that it didn't find in the gap (2) count as at its edge. That missed our pass mark, since it lacked over a fifth of the levels. It gave no value for 1 more. The tests of the method as it's run here weren't blind: the calculation, and our rules for which values count, were refined after results on those cases had been seen, though nothing was fitted to them."}, "values": {"host_band_gap_eV": 2.29, "stable_charges": [4, 2, 0, -2], "transition_levels": [{"charges": "+4/+2", "above_valence_band_eV": 0.49, "below_conduction_band_eV": 1.8}, {"charges": "+2/0", "above_valence_band_eV": 1.14, "below_conduction_band_eV": 1.15}, {"charges": "0/-2", "above_valence_band_eV": 2.01, "below_conduction_band_eV": 0.28}]}}, "DD-RSH-CAM": {"method": {"name": "DD-RSH-CAM supercell at one k-point, with the atoms relaxed from where r²SCAN left them after a search in PBEsol, and also from where the other hybrid did, and corrected for its size, with r²SCAN's changes of energy in a larger supercell of 96 atoms", "program": "Our DFT code, after the semilocal runs in VASP 6.6.1, with our own scripts for the search, the relaxations and the size correction", "known_error": "As it's run here, against 9 measured levels of interstitials (all in Si or Ge), this method was 0.23 eV off on average, or 20% of the gap (54% at worst), and mostly too high, where guessing mid-gap is 26% off. Any that it didn't find in the gap (2) count as at its edge. That missed our pass mark, since it lacked over a fifth of the levels. It gave no value for 1 more. The tests of the method as it's run here weren't blind: the calculation, and our rules for which values count, were refined after results on those cases had been seen, though nothing was fitted to them."}, "values": {"host_band_gap_eV": 2.37, "stable_charges": [4, 2, 0, -2], "further_charges_may_be_stable": true, "transition_levels": [{"charges": "+4/+2", "above_valence_band_eV": 0.56, "below_conduction_band_eV": 1.81}, {"charges": "+2/0", "above_valence_band_eV": 1.28, "below_conduction_band_eV": 1.09}, {"charges": "0/-2", "above_valence_band_eV": 2.09, "below_conduction_band_eV": 0.28}]}}}, "formation_energy_from_the_elements_in_mid_gap": {"about": "The guest comes from its element at 0 K, and any atom that it replaces returns to its own, so no compound limits their chemical potentials. The Fermi level is in the middle of HSE06's gap, and each method has its own lowest charge there. The elements have r²SCAN's structures and magnetic orders in each method, but for weak moments and moves worth under 0.05 eV, and any change that r²SCAN found in a larger supercell is added in each. Unless it's noted otherwise, the r²SCAN and rev-vdW-DF2 values are VASP's, shifted by our DFT code's difference from it on single points in r²SCAN. The HSE06 value comes from the same code and supercells as its levels, with no dispersion forces. The rev-vdW-DF2 value comes from single points in VASP on r²SCAN's structures and spins, at each charge within 0.5 eV of the lowest in r²SCAN. HSE06's and rev-vdW-DF2's formation energies haven't been checked against measurements.", "r²SCAN": {"program": "VASP, shifted towards our DFT code", "charge": 0, "energy_eV": 4.52}, "HSE06": {"program": "our DFT code", "charge": 0, "energy_eV": 4.53, "by_charge_with_fermi_level_at_valence_band_top_eV": {"+4": 1.28, "+2": 2.25, "0": 4.53, "−2": 8.55}}, "rev-vdW-DF2": {"program": "VASP, shifted towards our DFT code", "charge": 0, "energy_eV": 4.21}, "agreement": {"on_the_sign": "they agree", "spread_eV": 0.32, "spread_as_percent_of_the_mean_size": 7}}, "explaining_quantities": {"about": "These are for the first supercell, and the charges that came out stable, except those whose energy is only an estimate. Each functional relaxes from the last one's structure, and stops once it's predicted to gain under 8 meV more (16 in r²SCAN, after its first step), so distances may be a few hundredths of an Å off its own minimum, or still the last one's. One k-point can split bonds that should be equal, by as much as 6% for a soft centre in a narrow gap, and so a splitting of that size doesn't show a real distortion. A guest's move off its site may be false too. Orbitals are Kohn–Sham ones at the supercell's one k-point, which misses the band edges, and count from that functional's own valence-band top with no correction for the cell's charge, so they aren't transition levels. The nearest atoms needn't all be bonded.", "host_band_edges_on_r²SCAN's_structure_with_the_mean_potentials_aligned": {"r²SCAN": {"valence_band_top_eV": 0.0, "conduction_band_bottom_eV": 1.89}, "HSE06": {"valence_band_top_eV": -0.26, "conduction_band_bottom_eV": 2.03}}, "host_static_permittivity_in_r²SCAN_principal_values": [10.9, 10.9, 10.9], "r²SCAN": {"moments_and_shares": "within VASP's atomic spheres", "by_charge": {"+4": {"nearest_atoms_Å": {"P": [2.25, 2.27, 2.32, 2.33]}, "largest_move_of_a_host_atom_Å": 2.8, "the_cell's_moment_μB": 0, "highest_filled_orbital": {"eV": -0.8, "percent_on_the_guest": 0}, "lowest_empty_orbital": {"eV": 1.11, "percent_on_the_guest": 3}}, "+2": {"no_atom_moved_in_this_functional": true, "nearest_atoms_Å": {"P": [2.37, 2.37, 2.38, 2.38], "Al": [2.84, 2.85], "Ga": [2.87, 2.87, 2.87, 2.9]}, "largest_move_of_a_host_atom_Å": 0.16, "the_cell's_moment_μB": 0, "highest_filled_orbital": {"eV": 0.21, "percent_on_the_guest": 22}, "lowest_empty_orbital": {"eV": 1.77, "percent_on_the_guest": 23}}, "0": {"nearest_atoms_Å": {"P": [2.26], "Al": [2.37], "Ga": [2.38, 2.43]}, "largest_move_of_a_host_atom_Å": 2.25, "the_cell's_moment_μB": 0, "highest_filled_orbital": {"eV": 0.1, "percent_on_the_guest": 8}, "lowest_empty_orbital": {"eV": 1.81, "percent_on_the_guest": 1}}, "-2": {"nearest_atoms_Å": {"Ga": [2.32, 2.37, 2.37], "Al": [2.4], "P": [2.83]}, "largest_move_of_a_host_atom_Å": 2.69, "the_cell's_moment_μB": 0, "highest_filled_orbital": {"eV": 0.75, "percent_on_the_guest": 3}, "lowest_empty_orbital": {"eV": 2.14, "percent_on_the_guest": 2}}}}, "HSE06": {"moments_and_shares": "Hirshfeld's and Voronoi's, in our DFT code", "by_charge": {"+4": {"nearest_atoms_Å": {"P": [2.25, 2.26, 2.32, 2.32]}, "largest_move_of_a_host_atom_Å": 2.81, "the_cell's_moment_μB": 0, "highest_filled_orbital": {"eV": -0.83, "percent_on_the_guest": 0}, "lowest_empty_orbital": {"eV": 1.54, "percent_on_the_guest": 3}}, "+2": {"no_atom_moved_in_this_functional": true, "nearest_atoms_Å": {"P": [2.37, 2.37, 2.38, 2.38], "Al": [2.84, 2.85], "Ga": [2.87, 2.87, 2.87, 2.9]}, "largest_move_of_a_host_atom_Å": 0.16, "the_cell's_moment_μB": 0, "highest_filled_orbital": {"eV": 0.29, "percent_on_the_guest": 16}, "lowest_empty_orbital": {"eV": 2.23, "percent_on_the_guest": 19}}, "0": {"nearest_atoms_Å": {"P": [2.27], "Al": [2.37], "Ga": [2.38, 2.44]}, "largest_move_of_a_host_atom_Å": 2.26, "the_cell's_moment_μB": 0, "highest_filled_orbital": {"eV": 0.11, "percent_on_the_guest": 12}, "lowest_empty_orbital": {"eV": 2.23, "percent_on_the_guest": 3}}, "-2": {"nearest_atoms_Å": {"Ga": [2.32, 2.37, 2.37], "Al": [2.39], "P": [2.85]}, "largest_move_of_a_host_atom_Å": 2.71, "the_cell's_moment_μB": 0, "highest_filled_orbital": {"eV": 0.75, "percent_on_the_guest": 3}, "lowest_empty_orbital": {"eV": 2.56, "percent_on_the_guest": 2}}}}, "DD-RSH-CAM": {"moments_and_shares": "Hirshfeld's and Voronoi's, in our DFT code", "by_charge": {"+4": {"nearest_atoms_Å": {"P": [2.25, 2.26, 2.31, 2.32]}, "largest_move_of_a_host_atom_Å": 2.81, "the_cell's_moment_μB": 0, "highest_filled_orbital": {"eV": -0.82, "percent_on_the_guest": 0}, "lowest_empty_orbital": {"eV": 1.68, "percent_on_the_guest": 3}}, "+2": {"no_atom_moved_in_this_functional": true, "nearest_atoms_Å": {"P": [2.36, 2.36, 2.38, 2.38], "Al": [2.84, 2.85], "Ga": [2.87, 2.87, 2.87, 2.9]}, "largest_move_of_a_host_atom_Å": 0.16, "the_cell's_moment_μB": 0, "highest_filled_orbital": {"eV": 0.3, "percent_on_the_guest": 16}, "lowest_empty_orbital": {"eV": 2.35, "percent_on_the_guest": 18}}, "0": {"nearest_atoms_Å": {"P": [2.26], "Al": [2.37], "Ga": [2.39, 2.44]}, "largest_move_of_a_host_atom_Å": 2.26, "the_cell's_moment_μB": 0, "highest_filled_orbital": {"eV": 0.16, "percent_on_the_guest": 12}, "lowest_empty_orbital": {"eV": 2.36, "percent_on_the_guest": 3}}, "-2": {"nearest_atoms_Å": {"Ga": [2.33, 2.38, 2.38], "Al": [2.39], "P": [2.84]}, "largest_move_of_a_host_atom_Å": 2.71, "the_cell's_moment_μB": 0, "highest_filled_orbital": {"eV": 0.75, "percent_on_the_guest": 4}, "lowest_empty_orbital": {"eV": 2.67, "percent_on_the_guest": 2}}}}}, "structure": {"host": {"relaxed_in": "r²SCAN", "relaxed_by": "our DFT code", "cell": {"a": 5.459}, "sites": [["Ga", "3c", 0, 0.5, 0.5], ["Al", "1a", 0, 0, 0], ["P", "4e", 0.25, 0.25, 0.25]], "starting_structure": "an ordered model of a disordered alloy, made by putting other elements into a structure from the Materials Project or the Crystallography Open Database and relaxing it with the learned potential PET-OMat"}, "defect_in_r²SCAN": {"supercell_vectors_Å": [[-5.459, -5.459, 5.459], [-5.459, 5.459, 5.459], [-5.459, 0.0, -10.919]], "the_16_nearest_atoms_from_the_guest_by_charge_Å": {"+4": [["P", 1.23, 1.32, 1.34], ["P", 1.25, -1.35, -1.33], ["P", -1.41, -1.31, 1.3], ["P", -1.41, 1.3, -1.31], ["Al", -2.92, 0.0, -0.01], ["Ga", -0.22, -2.66, -2.65], ["Ga", 2.62, 2.7, -0.02], ["Ga", 2.62, -0.06, 2.72], ["Ga", 2.63, 0.02, -2.72], ["Ga", 2.63, -2.73, 0.06], ["Ga", -0.13, 2.71, 2.73], ["Ga", -0.05, 2.8, -2.82], ["Ga", -0.02, -2.82, 2.81], ["Ga", -2.84, -2.87, -0.05], ["Ga", -2.84, 0.03, 2.87], ["Ga", -2.85, 2.87, 0.03]], "+2": [["P", 1.37, -1.36, 1.37], ["P", -1.37, -1.36, -1.37], ["P", -1.37, 1.39, 1.36], ["P", 1.37, 1.4, -1.37], ["Al", 2.84, 0.02, 0.01], ["Al", -2.85, 0.02, -0.01], ["Ga", -0.01, 0.03, -2.87], ["Ga", 0.0, -2.87, 0.0], ["Ga", 0.0, 0.02, 2.87], ["Ga", 0.0, 2.9, 0.0], ["P", 4.13, -1.38, -1.36], ["P", 1.36, -1.37, -4.13], ["P", 4.11, 1.4, 1.4], ["P", -1.37, -1.37, 4.13], ["P", -4.12, 1.4, -1.4], ["P", -4.14, -1.37, 1.36]], "0": [["P", -2.05, -0.28, -0.91], ["Al", 1.43, 1.29, -1.39], ["Ga", -1.35, 1.28, 1.48], ["Ga", 1.23, -1.64, 1.3], ["Ga", -1.4, -2.39, -1.19], ["P", 2.7, -0.27, -2.59], ["P", 2.63, -0.23, 2.68], ["P", 0.01, 2.6, -2.74], ["P", 2.77, 2.58, 0.05], ["P", -2.77, 2.61, 0.09], ["P", -2.68, -0.22, 2.75], ["P", 0.0, 2.61, 2.85], ["P", 2.72, -2.99, 0.06], ["P", -2.8, 0.07, -2.92], ["P", -0.02, -2.99, 2.78], ["P", 0.07, -3.1, -2.77]], "-2": [["Ga", 1.36, -1.31, 1.35], ["Ga", -1.41, 1.45, 1.23], ["Ga", -1.26, -1.6, -1.22], ["Al", 1.21, 1.45, -1.48], ["P", -1.96, 0.39, -2.0], ["P", -0.07, -2.7, 2.64], ["P", 2.69, -2.67, -0.07], ["P", 2.69, 0.08, 2.7], ["P", -2.81, 0.1, 2.58], ["P", 2.65, 0.09, -2.77], ["P", 2.63, 2.8, -0.13], ["P", -0.08, 2.83, 2.65], ["P", -0.03, -2.74, -2.85], ["P", -2.85, -2.78, -0.04], ["P", -2.82, 2.89, -0.04], ["P", -0.06, 2.89, -2.89]]}}}, "notes": {"on all the methods": ["Charges from +4 to −2 were calculated, in a supercell of 48 atoms whose images lie 9.5 Å apart. There, at one mean-value k-point, away from Γ, VASP relaxed 257 defect structures with PBEsol, and then, with r²SCAN, the best at each charge that the defect held. A relaxation stops, often at its first step in the second functional, once it is predicted to gain under 4 meV more in the first or 8 meV in the second (16 after its first step), and that gain is counted. One that runs out of steps may have up to 50 meV left. The size correction (after Kumagai and Oba) uses a static permittivity of 10.9. Of the structures in PBEsol, 168 began from random places, at charges of +4, +3, +2, +1, 0, −1 and −2, and two of these came to no usable end. An earlier best structure at each such charge was also relaxed further in PBEsol, towards a tolerance of 0.2 meV. Where PBEsol left other forms near the best there, the lowest few were relaxed in r²SCAN too. Last, eleven in PBEsol began from the best structure of a nearby charge, which led to a lower state at a charge of −2. That stage, with its finds carried to nearby charges, lowered the first supercell's own state by 0.15 eV at 0, 0.38 eV at −1 and 0.58 eV at −2. Since the first supercell's size can decide between close structures, one more of them, at a charge of −1, was relaxed in r²SCAN in a larger one too. No clearly lower state came of that.", "Only its likeliest places and some random ones were calculated, so a lower one may have been missed.", "A guest that takes a host atom's site, and leaves that atom between the others, can count as this defect too, but the search often misses such forms. The values aren't compared with those of the two as separate defects, which may cost less.", "At a charge of +4 it has in effect taken one Al's site in the first supercell, so the atom without a site is the host's.", "At a charge of 0 and −2 it has in effect taken one P's site in the first supercell, so the atom without a site is the host's.", "Only the nearest neighbours are listed, so longer bonds may be left out.", "Every value leaves out spin–orbit coupling, which in r²SCAN narrows the host's gap by 0.02 eV (1%).", "The host was relaxed with its symmetry kept. On a coarser k-mesh that both codes took, VASP's gap with the supercell's PAW files differs from our DFT code's in HSE06 by +0.000 eV (+0.0%), and in DD-RSH-CAM by +0.007 eV (+0.3%).", "DD-RSH-CAM's share of exact exchange comes from the electronic permittivity in r²SCAN, and wasn't made self-consistent. Fitted to the screening in the random-phase approximation on r²SCAN's bands, its inverse range is 1.25 Å⁻¹.", "The search can still miss a lower structure. In 91 settled defects of a random sample, twelve further random starting structures at each charge that they held lowered the least energy at some Fermi level by over 0.1 eV in 11, in r²SCAN's first supercell. The median of those falls was 0.4 eV (17% of the gap), and the largest 1.9 eV. Counting unstable charges too, 27 of 424 states fell by over 0.1 eV. This record's search had one more round than was tested there, and how often that still misses a structure wasn't measured.", "At a charge of 0 and −1, the search's last stage replaced its earlier state, for a gain of under 0.5 eV. That earlier state could still be the lower in a larger supercell or a hybrid.", "To scale any error here, 0.1 eV is 4.4% of this crystal's gap in HSE06. The tests and other runs of ours that the methods' notes cite mostly used earlier builds of the programs."], "on r²SCAN": ["Aligned by the mean electrostatic potential, HSE06's valence-band top lies 0.26 eV below r²SCAN's, and its conduction-band bottom 0.14 eV above r²SCAN's, whose gap is 1.89 eV with the supercell's settings. Unless it is said below, a deep level stays put while those edges move, so its depth changes by that edge's shift.", "With r²SCAN, VASP also relaxed the states that are stable or nearly so in a larger supercell, of 96 atoms whose images lie 13.4 Å apart, and corrected them likewise. That changed their energies by −0.01 eV at +4, +0.04 eV at +3, −0.01 eV at +2, −0.03 eV at +1, +0.07 eV at 0, +0.17 eV at −1 and +0.40 eV at −2. The results include those changes, while the structures and the relaxation that follows a capture are the first cell's. Any other charge takes the change of the nearest one that was repeated. Counting from the valence-band top, the first cell alone gave (+4/+2) at 0.47 eV; (+2/0) at 1.06 eV; (0/−2) at 1.82 eV. A still larger cell might move (0/−2) by up to as much again, either way.", "The level (+4/+2) takes more than one electron at once, but there the charge +3 lies 0.10 eV higher, so near that a negative U isn't shown. The level (+2/0) takes more than one electron at once (negative U), and there the charge +1 lies 0.31 eV higher. The level (0/−2) takes more than one electron at once, but there the charge −1 lies 0.02 eV higher, so near that a negative U isn't shown.", "At a charge of +2, it has 4 P at 2.37 Å, 2 Al at 2.85 Å and 3 Ga at 2.87 Å. At a charge of +4, it has 4 P at 2.25 to 2.33 Å, and one Al atom has moved 2.8 Å away from it. At a charge of 0, it has 1 P at 2.26 Å, 1 Al at 2.37 Å and 2 Ga at 2.38 to 2.43 Å, and one P atom has moved 2.2 Å away from it, and two P have formed a bond of 2.17 Å. At a charge of −2, it has 3 Ga at 2.32 to 2.37 Å, 1 Al at 2.40 Å and 1 P at 2.83 Å, and one P atom has moved 2.7 Å away from it, and two P have formed a bond of 2.23 Å.", "Of that relaxation, 0.03 eV is the correction for the cell's size, mostly for the ions' polarisation beyond it. The motion and its forces are only those within the cell. By the forces that set off that motion, the phonons' mean energy is 30 meV, and so the Huang–Rhys factor is 6.5. That makes the band 0.18 eV wide at half its height in the cold, and 0.25 eV at 300 K. The two states' parabolas cross 1.9 eV up, which is the classical barrier to capture without light. Any error in HSE06's gap passes into these energies. That isn't among the levels above, since the state at a charge of +1 misses being stable by 0.31 eV where it comes nearest. In that state, with one unpaired electron and 35% of the atoms' spin on one Si, it has 4 P at 2.32 to 2.54 Å, 2 Ga at 2.70 to 2.82 Å and 1 Al at 2.73 Å. Stiff modes rule the phonons' mean energy, so the Huang–Rhys factor is a lower bound. In our tests of an earlier version of this method in GaN, emission peaks were 0.15 to 0.9 eV too low, or 4 to 26% of its gap.", "The size correction reaches 3.0 eV in the first supercell, so the energy at a charge of +4 and +3 is less sure.", "The chemical potentials rest on energies at 0 K in r²SCAN, by our DFT code, of the elements, the host and any competing phases, each relaxed within its symmetry and searched for lower magnetic states in small cells. Those phases were picked from lists of known and predicted crystals by earlier calculations and learned potentials' estimates, so one may have been missed. Unmeasured cells that seem to be only the host with a little of the guest weren't counted."], "on HSE06": ["Our DFT code then relaxed the perfect cell and eight of the defect's structures in HSE06, on the same lattice. The perfect cell's atoms hardly moved. The valence-band top and the gap of 2.29 eV are HSE06's by our DFT code for the crystal's own cell, whose atoms were relaxed likewise, but on a k-mesh and with its symmetry kept. That hardly changed the gap.", "At each structure's end our DFT code searched for a lower electronic state, with the net spin free. The atoms were held in that search, so it can miss a state that is lower only once they have moved. For the states that count it found none more than 0.03 eV lower.", "At a charge of +1 the defect was also relaxed from the structure and spin that it has in DD-RSH-CAM, which gave no clearly lower state that it holds tightly.", "With r²SCAN, VASP also relaxed the states that are stable or nearly so in a larger supercell, of 96 atoms whose images lie 13.4 Å apart, and corrected them likewise. That changed their energies by −0.01 eV at +4, +0.04 eV at +3, −0.01 eV at +2, −0.03 eV at +1, +0.07 eV at 0, +0.17 eV at −1 and +0.40 eV at −2. HSE06 wasn't run in that cell, and its energies at those charges are given the same changes. A still larger cell might move a level by up to as much again, either way. Any other charge takes the change of the nearest one that was repeated.", "As the Fermi level rises through the gap, the defect's charge goes from +4 to +2, then 0, then −2. (+4/+2) lies 0.49 eV above the valence-band top and 1.80 eV below the conduction-band bottom. It takes more than one electron at once (negative U), and there the charge +3 lies 0.11 eV higher. (+2/0) lies 1.14 eV above the valence-band top and 1.15 eV below the conduction-band bottom. It takes more than one electron at once (negative U), and there the charge +1 lies 0.30 eV higher. (0/−2) lies 2.01 eV above the valence-band top and 0.28 eV below the conduction-band bottom. It takes more than one electron at once (negative U), and there the charge −1 lies 0.10 eV higher.", "Counting from the valence-band top, the study from r²SCAN's energies, in the same gap, has (+4/+2) at 0.47 eV; (+2/0) at 1.10 eV; (0/−2) at 1.98 eV.", "At a charge of +2, it has 4 P at 2.37 Å, 2 Al at 2.85 Å and 3 Ga at 2.87 Å. At a charge of +4, it has 4 P at 2.25 to 2.32 Å, and one Al atom has moved 2.8 Å away from it. At a charge of 0, it has 1 P at 2.27 Å, 1 Al at 2.37 Å and 2 Ga at 2.38 to 2.44 Å, and one P atom has moved 2.3 Å away from it, and two P have formed a bond of 2.17 Å. At a charge of −2, it has 3 Ga at 2.32 to 2.37 Å and 1 Al at 2.39 Å, and one P atom has moved 2.7 Å away from it, and two P have formed a bond of 2.22 Å.", "The defect's own relaxation in HSE06 gained 0.01 eV at +4, 0.01 eV at +3, 0.00 eV at +2, 0.04 eV at +1, 0.01 eV at 0, 0.01 eV at −1 and 0.01 eV at −2.", "The following capture's numbers are only for information, and aren't settled, since one of its two states isn't counted as stable. At a charge of +1 the defect can capture a hole from the valence-band top, which frees 1.44 eV. The atoms then move, by 2.7 amu^½ Å in mass-weighted distance, and give 0.46 eV to phonons, so the emission peaks at 0.98 eV. Of that relaxation, 0.04 eV is the correction for the cell's size, mostly for the ions' polarisation beyond it. The motion and its forces are only those within the cell. By the forces that set off that motion, the phonons' mean energy is 30 meV, and so the Huang–Rhys factor is 16. That makes the band 0.27 eV wide at half its height in the cold, and 0.38 eV at 300 K. The two states' parabolas cross 0.52 eV up, which is the classical barrier to capture without light. Any error in HSE06's gap passes into these energies. This capture is at the level (+2/+1), 1.44 eV above the valence-band top and 0.85 eV below the conduction-band bottom. That isn't among the levels above, since the state at a charge of +1 misses being stable by 0.30 eV where it comes nearest. In that state, with one unpaired electron, it has 4 P at 2.31 to 2.74 Å, 2 Ga at 2.63 to 2.72 Å and 1 Al at 2.66 Å.", "That near the conduction-band bottom, and at so high a charge, (0/−2) may not lie in the gap at all, given the error of the correction for the cell's size."], "on DD-RSH-CAM": ["Our DFT code then relaxed the perfect cell and eight of the defect's structures in DD-RSH-CAM, on the same lattice. The perfect cell's atoms moved by up to 0.01 Å, which gained 0.01 eV, and the defect's structures were given the same moves beforehand. The valence-band top and the gap of 2.38 eV are DD-RSH-CAM's by our DFT code for the crystal's own cell, whose atoms were relaxed likewise, but on a k-mesh and with its symmetry kept. That widened the gap by 0.01 eV. DD-RSH-CAM's share of exact exchange falls from 100% at short range to 11% at long range, which is the inverse of the crystal's electronic permittivity, and is half way between at 0.4 Å.", "At each structure's end our DFT code searched for a lower electronic state, with the net spin free. The atoms were held in that search, so it can miss a state that is lower only once they have moved. For the states that count it found none more than 0.03 eV lower.", "At a charge of +1 the defect was also relaxed from the structure and spin that it has in HSE06, which gave no clearly lower state that it holds tightly.", "With r²SCAN, VASP also relaxed the states that are stable or nearly so in a larger supercell, of 96 atoms whose images lie 13.4 Å apart, and corrected them likewise. That changed their energies by −0.01 eV at +4, +0.04 eV at +3, −0.01 eV at +2, −0.03 eV at +1, +0.07 eV at 0, +0.17 eV at −1 and +0.40 eV at −2. DD-RSH-CAM wasn't run in that cell, and its energies at those charges are given the same changes. A still larger cell might move a level by up to as much again, either way. Any other charge takes the change of the nearest one that was repeated.", "As the Fermi level rises through the gap, the defect's charge goes from +4 to +2, then 0, then −2. (+4/+2) lies 0.56 eV above the valence-band top and 1.81 eV below the conduction-band bottom. It takes more than one electron at once (negative U), and there the charge +3 lies 0.10 eV higher. (+2/0) lies 1.28 eV above the valence-band top and 1.09 eV below the conduction-band bottom. It takes more than one electron at once (negative U), and there the charge +1 lies 0.23 eV higher. (0/−2) lies 2.09 eV above the valence-band top and 0.28 eV below the conduction-band bottom. It takes more than one electron at once, but there the charge −1 lies 0.08 eV higher, so near that a negative U isn't shown.", "Counting from the valence-band top, the study from r²SCAN's energies, in HSE06's gap of 2.3 eV, has (+4/+2) at 0.47 eV; (+2/0) at 1.10 eV; (0/−2) at 1.98 eV. That puts (+4/+2) 1.81 eV, (+2/0) 1.19 eV and (0/−2) 0.31 eV below HSE06's conduction-band bottom.", "At a charge of +2, it has 4 P at 2.37 Å, 2 Al at 2.85 Å and 3 Ga at 2.87 Å. At a charge of +4, it has 4 P at 2.25 to 2.32 Å, and one Al atom has moved 2.8 Å away from it. At a charge of 0, it has 1 P at 2.26 Å, 1 Al at 2.37 Å and 2 Ga at 2.39 to 2.44 Å, and one P atom has moved 2.3 Å away from it, and two P have formed a bond of 2.16 Å. At a charge of −2, it has 3 Ga at 2.33 to 2.38 Å and 1 Al at 2.39 Å, and one P atom has moved 2.7 Å away from it, and two P have formed a bond of 2.22 Å.", "The defect's own relaxation in DD-RSH-CAM gained 0.01 eV at +4, 0.00 eV at +3, 0.00 eV at +2, 0.01 eV at +1, 0.02 eV at 0, 0.01 eV at −1 and 0.02 eV at −2.", "The following capture's numbers are only for information, and aren't settled, since one of its two states isn't counted as stable. At a charge of +1 the defect can capture an electron from the conduction-band bottom, which frees 1.32 eV. The atoms then rearrange, by 18.7 amu^½ Å in mass-weighted distance, and give 1.20 eV to phonons, so the emission peaks at 0.12 eV. Of that relaxation, 0.04 eV is the correction for the cell's size, mostly for the ions' polarisation beyond it. The motion and its forces are only those within the cell. An atom moves by 1.5 Å or more, even to the nearest copy of the final structure. Any error in DD-RSH-CAM's gap passes into these energies. So this capture's relaxation probably includes a step from one well to another, which one pair of parabolas doesn't describe, and no phonon energy, Huang–Rhys factor, barrier or width is given. The two charges' structures weren't found in matching places and orientations, and copies that are alike in the crystal can differ in energy in this supercell at its one k-point. So the final state was relaxed again from its copy nearest the initial structure, and ended 0.20 eV higher. The relaxation above is to the state as first found, and is unsure by at least that difference, which is 17% of it. This capture is at the level (+1/0), 1.05 eV above the valence-band top and 1.32 eV below the conduction-band bottom. That isn't among the levels above, since the state at a charge of +1 misses being stable by 0.23 eV where it comes nearest. In that state, with one unpaired electron, it has 4 P at 2.32 to 2.56 Å, 2 Ga at 2.69 to 2.81 Å and 1 Al at 2.73 Å. The guest has a host atom's site at a charge of 0 but not at +1, so the zero-phonon line and any relaxation energy include that rearrangement, which a capture may not bring about.", "That near the conduction-band bottom, and at so high a charge, (0/−2) may not lie in the gap at all, given the error of the correction for the cell's size."]}, "run_times": ["HSE06 single point, with a search for lower states, in our DFT code, 2 runs (48 to 49 atoms): 60 to 96 s each on 8 vCPUs (AMD EPYC).", "HSE06 relaxation, with a search for lower states, in our DFT code, 9 runs (48 to 49 atoms): 35 to 646 s each on 8 vCPUs (AMD EPYC, Intel Xeon).", "HSE06 band edges of the host in our DFT code (8 atoms): 6 s on 16 vCPUs (AMD EPYC).", "HSE06 relaxation of the host's own cell in our DFT code (8 atoms): 9 s on 8 vCPUs (AMD EPYC).", "HSE06 band edges of the host in our DFT code (8 atoms): 7 s on 8 vCPUs (AMD EPYC).", "DD-RSH-CAM single point, with a search for lower states, in our DFT code, 2 runs (48 to 49 atoms): 81 to 88 s each on 8 vCPUs (AMD EPYC, Intel Xeon).", "DD-RSH-CAM relaxation, with a search for lower states, in our DFT code, 10 runs (48 to 49 atoms): 55 to 782 s each on 8 vCPUs (AMD EPYC, Intel Xeon).", "DD-RSH-CAM band edges of the host in our DFT code (8 atoms): 7 s on 16 vCPUs (AMD EPYC).", "DD-RSH-CAM relaxation of the host's own cell in our DFT code (8 atoms): 35 s on 8 vCPUs (Intel Xeon).", "DD-RSH-CAM band edges of the host in our DFT code (8 atoms): 15 s on 8 vCPUs (AMD EPYC).", "HSE06 single point of a reference in our DFT code (2 atoms): 7 s on 8 vCPUs (AMD EPYC).", "r²SCAN single point, with a search for lower states, in our DFT code, 5 runs (48 to 49 atoms): 23 to 78 s each on 8 vCPUs (AMD EPYC, Intel Xeon).", "r²SCAN single point of a reference in our DFT code (2 atoms): 2 s on 8 vCPUs (AMD EPYC).", "G₀W₀ of the host in our DFT code (8 atoms): 8 s on 16 vCPUs (AMD EPYC).", "G₀W₀ of a doped supercell in our DFT code, 3 runs (49 atoms): 91 to 97 s each on 16 vCPUs (AMD EPYC, Intel Xeon)."]}